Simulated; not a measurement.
{"formula": "NiInPuO6", "space_group": "P-31c", "property": "relaxed structure and formation energy", "method": {"name": "r²SCAN+U (U = 2.4 eV on Ni)", "program": "dft", "known_error": "On oxides and halides with a U in our tests, it missed measured formation enthalpies by 0.03 eV per atom and volumes by 1% on average."}, "notes": ["A learned potential took the relaxation's first steps, and DFT finished it. No distortion of lower symmetry was looked for, except any that an order of spins or orbitals brings, so the crystal may be unstable against one.", "The values with spin–orbit coupling rest on a further run, with no atom moved and the spins started along c. All the others leave it out. With Pa to Cm we haven't tested the coupling's effect on the formation energy against measurement, and it can differ much between functionals and between programs.", "The hull is built from a list of measured and predicted phases of these elements, in the same method. Most of those were relaxed by a learned potential and then loosely by DFT, which in a few left the potential's cell as it was.", "The energies of the metals with a U, and of O₂, F₂ and Cl₂, each have a shift that is fitted to measured formation enthalpies.", "The density takes Pu's mass number as 244.", "Our list of phases has no other structure of this formula, so none was compared.", "A partly filled 5f shell has several states in r²SCAN, and a calculation can end in one that is up to 0.1 eV per atom above the lowest, with another gap and another ranking of the magnetic orders.", "The moments on plutonium are the spins alone, without the orbital moment, which opposes the spin and is usually as large or larger. The real moments on plutonium, and their order, may be quite different, or they may vanish.", "Plutonium has no stable isotope, so this crystal is radioactive.", "With spin–orbit coupling a gap in r²SCAN+U is usually too narrow, so it needn't be nearer the real one than the gap without.", "r²SCAN+U can choose the wrong magnetic order, or give one to a crystal that really has none."], "values": {"formation_energy_eV_per_atom": -1.996, "energy_above_hull_meV_per_atom": 47, "band_gap_eV": 1.42, "gap_is_direct": false, "least_direct_gap_eV": 1.55, "density_g_per_cm3": 7.8, "volume_Å3_per_atom": 12.15, "magnetic_order": "antiferromagnetic", "kind_of_order_is_decided_in_this_method": true, "net_moment_μB_per_formula_unit": 0.0, "formation_energy_with_spin_orbit_eV_per_atom": -2.066, "band_gap_with_spin_orbit_eV": 1.21, "dimensions_of_bonding": 3, "is_polar": false, "nearest_neighbours_Å": {"Pu–O": 2.01, "Ni–O": 2.05, "In–O": 2.18}, "neighbours": {"Ni": "6 O at 2.05 Å [NiO₆ octahedron, angles 84 to 94°]", "In": "6 O at 2.18 Å [InO₆ octahedron]", "Pu": "6 O at 2.01 Å [PuO₆ octahedron, angles 86 to 92°]", "O": "1 Pu at 2.01 Å, 1 Ni at 2.05 Å and 1 In at 2.18 Å"}, "shortest_distances_of_other_pairs_Å": {"Ni–Pu": 2.99, "Ni–In": 3.81, "In–Pu": 3.81}, "lowest_mixture_of_other_formulas": [{"formula": "PuO2", "space_group": "Fm-3m", "share_of_atoms": 0.333, "formation_energy_eV_per_atom": -3.679, "structure_is_from": "the Materials Project"}, {"formula": "In2O3", "space_group": "Ia-3", "share_of_atoms": 0.278, "formation_energy_eV_per_atom": -1.94, "structure_is_from": "the Materials Project"}, {"formula": "Ni7O8", "space_group": "Fm-3m", "share_of_atoms": 0.238, "formation_energy_eV_per_atom": -1.166, "structure_is_from": "our own calculations"}, {"formula": "O2", "share_of_atoms": 0.151}], "energy_above_that_mixture_meV_per_atom": 47}, "structure": {"cell": {"a": 5.18, "c": 9.41}, "sites": [["Ni", "2c", "1/3", "2/3", 0.25], ["In", "2b", 0, 0, 0], ["Pu", "2d", "2/3", "1/3", 0.25], ["O", "12i", 0.007, 0.3477, 0.6324]], "relaxed_in": "r²SCAN+U (U = 2.4 eV on Ni)", "before_relaxation": {"source": "a calculated one from the Alexandria database", "space_group": "P-31c", "cell": {"a": 5.248, "c": 9.496}, "sites": [["Ni", "2c", "1/3", "2/3", 0.25], ["In", "2b", 0, 0, 0], ["Pu", "2d", "2/3", "1/3", 0.25], ["O", "12i", 0.0084, 0.3488, 0.6329]]}}, "notes_on_the_results": {"notes": ["Through its 6 O, Ni shares edges with 3 Pu, and corners with 6 In. Through its 6 O, In shares corners with 6 Ni and 6 Pu. Through its 6 O, Pu shares edges with 3 Ni, and corners with 6 In.", "The formation energy is relative to Ni's fitted energy, tetragonal In, distorted δ-Pu (not its usual form, antiferromagnetic in r²SCAN, unlike the real metal) and O₂'s fitted energy.", "Occupations of the d shells' natural orbitals, out of 1 for each spin, with U = 2.4 eV on Ni: Ni, majority 0.99 × 5 and minority 0.99 × 2, 0.98, 0.17 × 2.", "The band gap is indirect, from a point near k = (0.21, 0.17, 0.27) to Γ. The least direct gap lies at a point near k = (0.08, 0.04, 0.2). r²SCAN puts the filled 5f levels of plutonium too high and the empty ones too low, so the real gap may be much wider than r²SCAN's, as it was by 1.5 to 2 eV in our tests of three dioxides. Here k is in the reciprocal axes of the conventional cell."]}, "run_times": {"relaxation_and_ground_state": ["The learned potential PET-OMat, first guess at the structure, which DFT may not use (18 atoms): 10 s on 4 vCPUs (AMD EPYC).", "r²SCAN+U single point, 10 runs (18 atoms): from 17 s (48 k-points, light settings) to 54 s (48 k-points, spin-polarised) on 4 vCPUs (Intel Xeon), summing to 6.3 min.", "r²SCAN+U single point, 25 runs (spin-polarised): from 13 s (18 atoms, 48 k-points, light settings) to 2.6 min (36 atoms, 48 k-points, light settings) on 16 vCPUs, summing to 17 min.", "r²SCAN+U relaxation, 3 runs (18 atoms, spin-polarised): from 31 s (48 k-points, 5 steps) to 1.7 min (196 k-points, 4 steps) on 16 vCPUs, summing to 3.0 min.", "r²SCAN+U single point with band energies, 2 runs (18 atoms, 196 k-points, spin-polarised): 49 s (bands at 52 k-points) and 62 s (bands at 45 k-points) on 16 vCPUs (Intel Xeon).", "r²SCAN+U single point with band energies (18 atoms, 48 k-points, bands at 11 k-points, spin-polarised): 48 s on 4 vCPUs (Intel Xeon).", "r²SCAN+U+SOC single point with band energies, 2 runs (18 atoms, 48 k-points): 1.9 min (bands at 11 k-points) and 10 min (with a search for the band edges over many further k-points) on 16 vCPUs (Intel Xeon).", "Together these used 9.4 vCPU-hours."]}}